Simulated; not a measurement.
{"formula": "Sr8Rh3RuO16", "space_group": "I-4", "property": "orbital make-up of the electronic states", "method": {"name": "r²SCAN, with Löwdin's projections of the states", "program": "our DFT code", "known_error": "In our tests on 61 crystals, our DFT code and VASP agreed within 0.05 eV on a centre and 1 point on a share nine times in ten, but another choice of orbitals often changes a share by 10 to 60% of itself, and typically moves a centre by 0.1 eV, or by 0.3 for an early metal's d and 0.7 for a metal's p."}, "notes": ["Our DFT code projects the states on free atoms' orbitals, made orthogonal by Löwdin's method, and our own script averages over energy, so counts and shares are approximate.", "A shell's centre is the mean energy of the middle 80% of its filled states, over all its element's atoms, and its marks are the means around their 10% and 90% points. Its count includes its share of the bonds, so a formally empty shell has one too.", "What a shell has below the lowest energy that is counted, as in the 2s bands of N, O and F, is left out, so its count can be short.", "Energies are from the Fermi level, and states are counted down to −12 eV. A shell may have gaps between its marks, so its centre is a mean and needn't be a level. Weight in a distant band can pull a mark far out, and the centre too.", "Densities of states are of both spins, and are converged to about 5%, except beside narrow peaks and in dips. Those at the Fermi level are averaged over about 0.1 eV, so beside a steep edge they take in its tail.", "The rest of the states lies in shells that aren't named, such as most elements' outer s, or in no orbital, as between the atoms. Most metals' empty p shells aren't projected on, so their neighbours' counts and shares take in part of that weight.", "The empty d shell of Sr is projected on for the shares, and not for the counts.", "The d shell of Sr is wide enough to take in part of the neighbours' states, so its weight at the Fermi level can be too high.", "The remaining notes are on the crystal's structure and ground state.", "Without a U, r²SCAN can turn an insulating oxide or halide with moments into a metal.", "The ground state leaves out spin–orbit coupling, which is strong on Rh and Ru, and can change or remove the moments, and with them the order and any gap.", "r²SCAN can give a metal moments that are too large, or that the real one lacks, and can choose the wrong order."], "caution": "The crystal's structure or ground state is in some doubt; see the notes after the results.", "structure": {"cell": {"a": 5.458, "c": 25.783}, "sites": [["Sr", "4e", 0, 0, 0.1755], ["Sr", "4e", 0, 0, 0.3245], ["Sr", "4f", 0, 0.5, 0.074], ["Sr", "4f", 0, 0.5, 0.5734], ["Rh", "2a", 0, 0, 0], ["Rh", "2b", 0, 0, 0.5], ["Rh", "2c", 0, 0.5, 0.25], ["Ru", "2d", 0, 0.5, 0.75], ["O", "4e", 0, 0, 0.08], ["O", "4e", 0, 0, 0.42], ["O", "4f", 0, 0.5, 0.1693], ["O", "4f", 0, 0.5, 0.6714], ["O", "8g", 0.2037, 0.2124, 0.75], ["O", "8g", 0.2019, 0.2981, 0]], "relaxed_in": "r²SCAN", "starting_structure": "a calculated one from the Materials Project"}, "values": {"filled_shells": {"Rh 4d": {"electrons_per_atom": 7.0, "centre_eV": -3.25, "lower_mark_eV": -6.3, "upper_mark_eV": -0.3}, "Ru 4d": {"electrons_per_atom": 5.7, "centre_eV": -4.6, "lower_mark_eV": -7.1, "upper_mark_eV": -0.8}, "O 2p": {"electrons_per_atom": 5.1, "centre_eV": -3.12, "lower_mark_eV": -5.9, "upper_mark_eV": -1.1}}, "states_at_the_fermi_level_per_eV_per_atom": 0.25, "mean_states_per_eV_per_atom_in_ranges_from_the_fermi_level": {"−1.5 to 0 eV": 0.45, "−0.3 to 0 eV": 0.5, "0 to 0.3 eV": 0.12, "0 to 1.5 eV": 0.15}, "shares_at_the_fermi_level_percent": {"Rh 4d": 53, "O 2p": 38, "Sr 4d": 3, "Ru 4d": 3, "the rest": 3}, "states_at_the_fermi_level_per_eV_per_atom_of_its_element": {"Sr 4d": 0.025, "Rh 4d": 1.26, "Ru 4d": 0.2, "O 2p": 0.17}}, "ground_state": {"method": "r²SCAN", "program": "our DFT code", "energy_above_hull_meV_per_atom": 0, "magnetic_order": "ferromagnetic", "kind_of_order_is_decided_in_this_method": false}, "notes_on_the_results": {"notes": ["Within 1.5 eV of the Fermi level the density of states, per eV and atom and averaged over about 0.1 eV, is highest (0.90) at −0.40 eV. It stays above half of that from −0.62 to −0.12 eV. Within 1.5 eV of the Fermi level it is lowest (0.076) at +0.60 eV.", "The remaining notes are on the crystal's structure and ground state.", "The magnetic order is undecided, since the lowest states are too close to rank with confidence."]}, "run_times": {"this_property": ["Our DFT code, r²SCAN single point with density of states, 2 runs (28 atoms, 7×7×7 k-mesh, 12×12×12 k-mesh for the density of states, spin-polarised): 6.9 to 9.0 min each on 16 vCPUs (AMD EPYC).", "Of these, the runs added for the analysis of the shells (methods run: r²SCAN) used 1.8 vCPU-hours.", "Of these, the runs added for the analysis of the Fermi level (methods run: r²SCAN) used 2.4 vCPU-hours.", "A calculation may also rest on runs that weren't added for it."]}}